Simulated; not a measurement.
{"formula": "Ba5In5Sn", "space_group": "P-6m2", "property": "electric field gradients and quadrupole couplings", "method": {"name": "r²SCAN", "program": "dft", "known_error": "In our tests on 74 crystals, 83 quadrupole couplings of various elements lay typically 10% from the measured ones, and within 25% four times in five, though small ones can be far off."}, "notes": ["The gradients are for atoms at rest. Vzz is the tensor's principal value of largest size. A coupling is the size of eQVzz/h, for the isotope's tabulated quadrupole moment Q (Stone, IAEA, INDC(NDS)-0833, 2021). A site's number counts its element's sites in the structure's order.", "Spin–orbit coupling is left out, which can move the gradients at and beside In and Sn. In our tests it moved some heavy elements' by next to nothing, and Bi's in Bi₂Se₃ by over half."], "caution": "Some of these results are doubtful; see the notes after them.", "values": {"sites": {"Ba1": {"Vzz_1e21_V_per_m2": -6.41, "asymmetry": 0.0, "isotope": "137Ba", "quadrupole_coupling_size_MHz": 36.6, "highest_NQR_line_MHz": 18.3}, "Ba2": {"Vzz_1e21_V_per_m2": -0.39, "asymmetry": 0.0, "isotope": "137Ba", "quadrupole_coupling_size_MHz": 2.22, "highest_NQR_line_MHz": 1.11}, "Ba3": {"Vzz_1e21_V_per_m2": -2.33, "asymmetry": 0.0, "isotope": "137Ba", "quadrupole_coupling_size_MHz": 13.3, "highest_NQR_line_MHz": 6.65}, "In1": {"Vzz_1e21_V_per_m2": -2.64, "asymmetry": 0.0, "Vzz_axis": "along c", "isotope": "115In", "quadrupole_coupling_size_MHz": 49.2, "highest_NQR_line_MHz": 8.21}, "In2": {"Vzz_1e21_V_per_m2": -6.0, "asymmetry": 0.9, "Vzz_axis": "along c", "isotope": "115In", "quadrupole_coupling_size_MHz": 112, "highest_NQR_line_MHz": 17.4}, "Sn": {"Vzz_1e21_V_per_m2": null}}}, "structure": {"cell": {"a": 6.328, "c": 11.552}, "sites": [["Ba", "1a", 0, 0, 0], ["Ba", "2h", "1/3", "2/3", 0.3231], ["Ba", "2i", "2/3", "1/3", 0.1982], ["In", "2g", 0, 0, 0.3026], ["In", "3k", 0.8245, 0.1755, 0.5], ["Sn", "1c", "1/3", "2/3", 0]], "relaxed_in": "r²SCAN", "starting_structure": "a calculated one from the Alexandria database"}, "ground_state": {"method": "r²SCAN", "program": "dft", "energy_above_hull_meV_per_atom": 38, "magnetic_order": "none"}, "notes_on_the_results": {"notes": ["In 10²¹ V/m², Vzz comes out as −0.06 (asymmetry 0.00) at Sn. That isn't given as a value, since it changes much with the k-points.", "By Löwdin's projections, In1's p orbital along the axis of Vzz holds 0.76 electrons, and the two across it 0.73 each on average; In2's p orbital along the axis of Vzz holds 0.75 electrons, and the two across it 0.67 each on average. These counts move charge from anions to cations, so they compare only between sites with like neighbours, and to about 0.03 electron. In our tests an imbalance of under 0.2 electron followed the gradient poorly.", "At Ba1, Ba2 and Ba3, a coarser mesh of k-points may change the gradient by up to a quarter, or by 0.04 × 10²¹ V/m² where it is small.", "Where the asymmetry is near 1, Vzz's sign and axis say little."]}, "run_times": {"this_property": ["r²SCAN single point with electric field gradients (11 atoms, 600 k-points): 13 s on 16 vCPUs (AMD EPYC).", "r²SCAN single point with electric field gradients (11 atoms, 320 k-points): 33 s on 4 vCPUs (AMD EPYC).", "r²SCAN single point (11 atoms, 320 k-points): 49 s on 4 vCPUs (AMD EPYC).", "Together these used 8.9 vCPU-minutes."]}}